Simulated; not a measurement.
{"formula": "Sc0.233Mg0.767Se", "space_group": "Fm-3m", "property": "random alloy", "of": {"alloy": "Sc1-xMgxSe", "x": 0.767}, "method": {"name": "r²SCAN on a special quasirandom cell of 60 atoms, at 0 K and without the entropy of mixing", "program": "The DFT code, and icet 4.0 for the arrangement", "known_error": "We have no test on such alloys, and in our tests on eight alloys of two metals, the mixing energy missed the measured or fitted one by 17 meV per atom on average, and by 48 in Cu–Au."}, "notes": ["Sc and Mg differ by an odd number of valence electrons. The cell has no spin and no defect to compensate that, where a real alloy may trap or compensate its carriers.", "Neither end member was found to have moments, and the cell was calculated without spin.", "The distances are means over each shared site's 6 nearest atoms."], "values": {"mixing_energy_meV_per_atom": 48.8, "interaction_parameter_eV_per_shared_site": 0.546, "formation_energy_eV_per_atom": -1.492, "density_g_per_cm3": 4.36, "volume_Å3_per_atom": 20.56, "volume_above_vegards_law_percent": 0.5, "mean_nearest_neighbour_distances_Å": {"Sc–Se": 2.77, "Mg–Se": 2.73}}, "structure": {"cell": {"a": 5.48}, "sites": [[{"Sc": 0.233, "Mg": 0.767}, "4a", 0, 0, 0], ["Se", "4b", 0.5, 0.5, 0.5]], "relaxed_in": "r²SCAN", "starting_structure": "one between the relaxed ScSe and MgSe, both begun in the structure of ScSe, which is a measured one from the Crystallography Open Database"}, "ground_state": {"method": "r²SCAN", "program": "dft", "energy_above_hull_meV_per_atom": 66}, "notes_on_the_results": {"notes": ["The cell has no gap in r²SCAN, so HSE06 wasn't run.", "Among measured and predicted phases the hull is of MgSe (P6_3mc), Sc5Se6 (C2/m) and Mg, and lies 17 meV per atom below the end members in this structure, from which the mixing energy is taken.", "The mixing energy takes the end members on the cell's own k-points, and would be 48.9 meV per atom with them on their usual meshes. In our tests on small cells of metals, the k-points left errors of up to 4 meV per atom in the mixing energy.", "The structure is the supercell's average, in ScSe's symmetry, and the atoms lie up to 0.25 Å from its sites. A learned potential took the relaxation's first steps, and DFT finished it.", "The formation energy is relative to hcp Mg, hcp Sc (ferromagnetic in r²SCAN, unlike the real metal; the moments lower that metal by about 40 meV per Sc atom) and trigonal Se.", "The MgSe on the hull lies 11 meV per atom below a measured form, which is in space group Fm-3m (COD 9008673)."]}, "run_times": {"this_property": ["r²SCAN single point, 8 runs: from 3 s (2 atoms, 6×6×6 k-mesh, spin-polarised) to 6 s (4 atoms, 864 k-points, spin-polarised, light settings) on 4 vCPUs (AMD EPYC), summing to 36 s.", "r²SCAN relaxation, 2 runs (2 atoms): 5 s (13×13×13 k-mesh, 4 steps) and 6 s (17×17×17 k-mesh, 2 steps) on 4 vCPUs (AMD EPYC).", "r²SCAN single point with band energies (2 atoms, 10×10×10 k-mesh, bands at 177 k-points): 4 s on 4 vCPUs (AMD EPYC).", "The learned potential PET-MAD, first guess at the structure, which DFT may not use (2 atoms): 9 s on 4 vCPUs (Intel Xeon).", "r²SCAN single point, 5 runs (2 atoms): from 3 s (7×7×7 k-mesh, spin-polarised) to 17 s (2,880 k-points) on 4 vCPUs (Intel Xeon), summing to 44 s.", "r²SCAN single point (60 atoms, 96 k-points): 4.3 min on 16 vCPUs (Intel Xeon).", "r²SCAN relaxation, 3 runs (2 atoms): from 4 s (5×5×5 k-mesh, 2 steps) to 5 s (6×6×6 k-mesh, 5 steps) on 4 vCPUs (Intel Xeon), summing to 14 s.", "r²SCAN relaxation (60 atoms, 36 k-points, 6 steps): 2.0 min on 16 vCPUs (AMD EPYC).", "r²SCAN single point with band energies, 5 runs (2 atoms, 6×6×6 k-mesh): from 2 s (bands at 11 k-points) to 6 s (bands at 68 k-points) on 4 vCPUs, summing to 21 s.", "The learned potential PET-MAD, relaxations of the shaken end members, with the choice of their supercell (60 atoms): 30 s on 4 vCPUs (AMD EPYC).", "icet and the learned potential PET-MAD, search for a special quasirandom structure, and its relaxation to start DFT from (60 atoms): 26 s on 4 vCPUs (AMD EPYC).", "Together these used 1.9 vCPU-hours.", "Its runs, timed or not, include those on its pure end members."]}}